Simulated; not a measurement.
{"formula": "CaPd2Si2", "space_group": "I4/mmm", "property": "optical response and colour of a metal", "method": {"name": "r²SCAN", "program": "dft", "known_error": "In our tests on 21 metals, its reflectance near 633 nm missed the measured one by 4 percentage points in the median, but by 19 to 28 in copper, TiN and AuAl₂, and in an earlier test by 38 in VN."}, "notes": ["The spectrum is that of independent particles, without local fields or spin–orbit coupling. The free electrons' damping isn't calculated, but taken as 0.1 eV. The transitions between bands are smeared by 0.1 eV, and their lifetimes, which would smooth peaks and dips, are left out.", "A reflectance is a flat surface's at normal incidence, and the colour is that of its mirror reflection in daylight. They and ε are means over polarisations. The film is free-standing and has that mean ε, and the sunlight is AM1.5G. The sphere is far smaller than the wavelength, and a value for a range is a mean over photon energy.", "The lowest plasmon is taken as the first energy at which ε₁ rises through zero with an ε₂ under 2, or under 5 if that zero is sharp. The strongest peak of energy loss can lie far higher. Over 8 eV ε₁ often grazes zero, so the plasmon can be many eV wide, and another zero could have counted. Its energy hasn't been tested against measurement."], "structure": {"cell": {"a": 4.189, "c": 9.892}, "sites": [["Ca", "2a", 0, 0, 0], ["Pd", "4d", 0, 0.5, 0.25], ["Si", "4e", 0, 0, 0.3792]], "relaxed_in": "r²SCAN", "starting_structure": "a calculated one from the Materials Project"}, "values": {"unscreened_plasma_energy_of_free_electrons_eV": 5.31, "least_unscreened_plasma_energy_over_polarisations_eV": 5.19, "polarisation_of_plasmon_and_onset": "none, as they are those of the mean ε", "lowest_plasmon_eV": 14.47, "interband_onset_eV": null, "reflectance_percent": {"450 nm": 44, "550 nm": 57, "633 nm": 67, "650 nm": 66}, "permittivity_at_633_nm": {"ε1": -10, "ε2": 11}, "interband_ε2": {"0.5 eV": 53, "0.75 eV": 40, "1 eV": 30, "1.25 eV": 21, "1.5 eV": 17, "2 eV": 9.8, "3 eV": 6.4, "5 eV": 6.4}, "plasmonic_quality_−ε1/ε2_at_633_nm": 0.92, "colour_CIELAB": {"L*": 81, "a*": 2, "b*": 15, "C*": 15}, "sunlight_absorbed_by_an_opaque_piece_percent": 35, "daylight_through_a_10_nm_film_percent": 44, "width_of_hyperbolic_range_eV": 0.0, "absorption_of_a_small_sphere_in_water_um2_per_um3": {"400 to 700 nm": 32, "700 to 1350 nm": 5.4}, "mean_interband_ε2_from_800_to_2500_nm": 31}, "ground_state": {"method": "r²SCAN", "program": "dft", "energy_above_hull_meV_per_atom": 0, "magnetic_order": "none"}, "notes_on_the_results": {"notes": ["The free electrons' plasma energy is 5.31 eV (5.2 across c and 5.5 along c). The mean ε₁ first rises through zero at 2.83 eV, but with an ε₂ of 5.6 that is too damped to count as a plasmon. The lowest zero that is sharp, or has little loss, is the plasmon at 14.47 eV.", "Up to 8 eV, the mean ε₂ of the transitions between bands has a local peak of 7.0 at 3.2 eV. It is already over 1 at 0.3 eV, the lowest energy that is looked at, so no onset is given. A clear window, in which it stays under 1 just above the plasmon, is looked for only where the plasmon lies under 5 eV.", "At 633 nm, by axis, ε is −8.4 + 12i across c and −15 + 11i along c. Depending on the polarisation, it reflects 63% across c and 76% along c, a contrast of 12 points by the unrounded values.", "Between 0.5 and 5 eV, a small sphere of it in water absorbs with its most prominent peak at 2.85 eV, where its cross-section for each volume is 58 μm² per μm³ and ε is −3.3 + 2.5i for the polarisation that absorbs most. The sphere's plasmon needs ε₁ near −3.5 and a small ε₂.", "From 2.65 eV to 3.15 eV, ε₁ is negative for one polarisation and positive for another, and that is the widest of several such stretches. But to count as hyperbolic it has to be larger in size than ε₂ in both, and no such range is 0.05 eV wide. Within that stretch it comes nearest at 2.92 eV, where ε is 2.3 + 7.8i across c and −2.5 + 2.5i along c."]}, "run_times": {"this_property": ["r²SCAN single point with independent-particle optics (5 atoms, 864 k-points, 42 empty bands): 3.9 min on 4 vCPUs (Intel Xeon)."]}}